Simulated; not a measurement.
{"fragment": "CH3OH", "formula": "CH4O", "face": "ε-TaN(10-11)", "about": "Part of a network of reactions for the thermal atomic layer deposition of TaN on itself. The slab was cut from the crystal at rev-vdW-DF2's lattice (a = 5.210, c = 2.913 Å), and is 9.2 Å thick, with its lowest 58% of atoms held and N outermost. In rev-vdW-DF2 it had the lowest surface energy of 12 endings with the film's own formula, of 4 low-index faces that aren't polar, each in its smallest cell. In rev-vdW-DF2's tests of this slab with Cl, CO and an adatom, a finer k-mesh than the energies' moved an energy of adsorption by up to 0.02 eV (0.7%), a wider cell (where the site was the same) by 0.006 eV (0.3%), and more held layers by 0.03 eV (1.1%), where the percentages are of those energies' mean size. Vibrations are taken on a rigid slab, so by the reduced mass the stretch of a bond to one of its N, other than H's, can be a quarter or more too low. The film is taken to be this form of the crystal, though it may grow in another, or be amorphous.", "method": "Plane-wave PAW DFT. rev-vdW-DF2 made the structures and vibrations, from starts that learned potentials proposed, and r²SCAN+rVV10, optB88-vdW and RPBE are single points on those structures. optB88-vdW is close kin to rev-vdW-DF2, so their agreement shows little, and RPBE has no dispersion, so it binds large fragments too weakly. A star marks what is adsorbed. Each fragment is alone in its cell on a clean face, where a film that grows is crowded and rough. Energies are electronic, with no zero-point energy unless they say so. The slab is Ta48N48, with its lowest 56 atoms held, in a cell of 1.12 nm² by 25 Å, with a dipole correction. Its k-mesh is 2×2 shifted for structures and 3×3 shifted for energies, which are extrapolated from a Gaussian smearing of 0.2 eV. Each energy had a search for lower electronic states. rev-vdW-DF2's also tested for a magnet, and the other methods have spin only where it found one. Free molecules and solids were relaxed in rev-vdW-DF2 too, in cells and meshes of their own, and each method has one cutoff for them and the slab. Atoms count as bonded within 1.22 times the sum of their covalent radii plus 0.1 Å, and hollows of different stacking aren't told apart. Wavenumbers are with the slab held still, so by the reduced mass the stretch of a bond to one of its atoms is too low, by up to about half where that atom is much the lighter.", "search": "The learned potential PET-MAD relaxed 40 starts, which were made by docking it at random sites. It then tried 16 changes to the lowest. Another learned potential relaxed 96 more starts. DFT relaxed 5 of the proposed structures.", "known_errors": ["Against 9 binding energies of H, O and small molecules on Ru, Rh and Ir, derived from measurements, the mean absolute error was 0.33 eV (29% of the mean size) in rev-vdW-DF2, 0.49 (43%) in r²SCAN+rVV10, 0.33 (29%) in optB88-vdW and 0.29 (25%) in RPBE. In rev-vdW-DF2, all of them were too strong. RPBE's error is mostly that of NH₃ and two alkanes, which it binds too weakly or not at all. In rev-vdW-DF2, 7 differences between them of over 0.2 eV (0.61 on average) were 25% off, and 100% had the right sign. So rev-vdW-DF2 missed our pass mark (0.2 eV and 25%, with differences under 50% off and 85% right in sign). Trends between faces are barely tested. No measured case had a halogen, a precursor or a large ligand, or was on Mo or a compound.", "A random 75 early fragments were searched again, about three times as hard and from another seed. In rev-vdW-DF2 that found a state over 0.1 eV lower (3% of a mean formation energy) in 6 of them, by at most 0.8 eV. The larger ones among them had had about 50 to 65 starts on PET-MAD, where later ones have 112."], "adsorption_energy_eV": {"reaction": "CH3OH(g) → CH3OH*", "rev-vdW-DF2": -1.49, "r²SCAN+rVV10": -1.66, "optB88-vdW": -1.54, "RPBE": -0.86, "range": "0.80 eV, 58% of their mean size (0.17 eV without RPBE)", "signs": "agree"}, "formation_energy_eV": {"reaction": "CH4(g) + H2O(g) → CH3OH* + H2(g)", "rev-vdW-DF2": -0.31, "r²SCAN+rVV10": -0.38, "optB88-vdW": -0.39, "RPBE": 0.43, "range": "0.82 eV, 217% of their mean size (0.08 eV without RPBE)", "signs": "differ, but only by RPBE's"}, "desorption": {"about": "Whole, by detailed balance with an ideal gas, assuming that every collision sticks with no barrier, on 15 sites a nm². It may react sooner. The adsorbate's atoms vibrate harmonically on a rigid slab, with imaginary modes and those under 50 cm⁻¹ raised to that, which understates the entropy of what is loosely bound.", "°C": [200, 300, 400], "rev-vdW-DF2_zero_point_change_on_adsorbing_eV": 0.06, "free_energy_of_adsorption_at_10_Pa_eV": {"rev-vdW-DF2": [-0.27, -0.03, 0.2], "r²SCAN+rVV10": [-0.45, -0.21, 0.03], "optB88-vdW": [-0.33, -0.09, 0.15], "RPBE": [0.36, 0.6, 0.83]}, "log10_rate_constant_per_s": {"rev-vdW-DF2": [1.3, 3.8, 5.6], "r²SCAN+rVV10": [-0.6, 2.3, 4.3], "optB88-vdW": [0.7, 3.3, 5.2], "RPBE": [8.0, 9.3, 10.3], "range": [8.6, 7.0, 6.0], "range_without_RPBE": [1.9, 1.5, 1.3]}}, "in_rev-vdW-DF2": {"bonded": "O to 1 Ta", "bonds_to_the_slab_Å": {"O5–Ta(s)": [2.2]}, "own_bonds_Å": {"C1–H2": 1.1, "C1–H3": 1.09, "C1–H4": 1.1, "C1–O5": 1.45, "O5–H6": 0.99}, "bader_charge_e": 0.01, "bader_charges_e": {"C1": 0.44, "H2": 0.04, "H3": 0.06, "H4": 0.03, "O5": -1.15, "H6": 0.6}, "work_function_eV": {"clean": 4.28, "with_it": 3.57}, "d_band_centre_of_the_bonded_atoms_when_clean_eV": 0.78, "largest_move_of_a_slab_atom_Å": 0.07, "wavenumbers_cm-1": "59 77 110 142 196 315 609 967 1080 1132 1321 1416 1434 1437 2947 3031 3072 3343", "poses_and_their_eV_above_it_on_the_structures_mesh": [["O to 1 Ta", 0.0], ["O to 1 Ta", 0.06]], "structure_Å": "C1 0.00 0.00 2.49; H2 -0.55 0.27 3.40; H3 1.07 0.19 2.61; H4 -0.16 -1.06 2.22; O5 -0.45 0.85 1.40; H6 -1.42 0.73 1.22; Ta(s) 0.57 1.29 -0.50"}, "run_times": ["a search for a fragment's poses with the learned potential PET-MAD (102 atoms): 350 s on 16 vCPUs (Intel Xeon).", "relaxations with a learned potential, and not DFT (102 atoms): 26 s on one shared H100.", "rev-vdW-DF2 relaxation of a slab, 6 runs (96 to 102 atoms): 72 to 472 s each on 16 vCPUs (AMD EPYC, Intel Xeon).", "rev-vdW-DF2 single point on a slab, with a search for lower electronic states, 3 runs (96 to 102 atoms): 51 to 1,028 s each on 16 vCPUs (AMD EPYC, Intel Xeon).", "r²SCAN+rVV10 single point on a slab, with a search for lower electronic states, 2 runs (96 to 102 atoms): 514 to 807 s each on 16 vCPUs (Intel Xeon).", "optB88-vdW single point on a slab, with a search for lower electronic states, 2 runs (96 to 102 atoms): 78 to 221 s each on 16 vCPUs (AMD EPYC, Intel Xeon).", "RPBE single point on a slab, with a search for lower electronic states, 2 runs (96 to 102 atoms): 102 to 153 s each on 16 vCPUs (AMD EPYC, Intel Xeon).", "rev-vdW-DF2 force constants of an adsorbate by finite differences in the DFT code (102 atoms): 1,227 s on 16 vCPUs (Intel Xeon)."]}